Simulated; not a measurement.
{"step": "C2H6* → C2H5* + H*", "face": "Al₃Sc(111)", "about": "Part of a network of reactions for the thermal atomic layer deposition of Al3Sc on itself. The slab was cut from the crystal at rev-vdW-DF2's lattice (a = 4.094 Å), and is 7.3 Å thick, with its lowest 50% of atoms held and Al and Sc outermost. In rev-vdW-DF2 it had the lowest surface energy of 9 endings of 5 low-index faces that aren't polar, each in its smallest cell, at chemical potentials midway between those of the film's equilibria with its two neighbouring solids. In rev-vdW-DF2's tests of this slab with Cl, CO and an adatom, a finer k-mesh than the energies' moved an energy of adsorption by up to 0.03 eV (2.3%), a wider cell (where the site was the same) by 0.04 eV (2.8%), and more held layers by 0.11 eV (7.6%), where the percentages are of those energies' mean size.", "method": "Plane-wave PAW DFT in our DFT code. rev-vdW-DF2 made the structures and vibrations, from starts that learned potentials proposed, and r²SCAN+rVV10, optB88-vdW and RPBE are single points on those structures. optB88-vdW is close kin to rev-vdW-DF2, so their agreement shows little, and RPBE has no dispersion, so it binds large fragments too weakly. A star marks what is adsorbed. Each fragment is alone in its cell on a clean face, where a film that grows is crowded and rough. Energies are electronic, with no zero-point energy unless they say so. The slab is Al48Sc16, with its lowest 32 atoms held, in a cell of 1.16 nm² by 25 Å, with a dipole correction. Its k-mesh is 2×2 shifted for structures and 3×3 shifted for energies, which are extrapolated from a Gaussian smearing of 0.2 eV. Each energy had a search for lower electronic states. rev-vdW-DF2's also tested for a magnet, and the other methods have spin only where it found one. Wavenumbers are with the slab held still, so by the reduced mass the stretch of a bond to one of its atoms is too low, by up to about half where that atom is much the lighter. Reactants and products are each at their lowest found, and apart, from runs that aren't among those timed here. Free molecules and solids were relaxed in rev-vdW-DF2 too, in cells and meshes of their own, and each method has one cutoff for them and the slab. Atoms count as bonded within 1.22 times the sum of their covalent radii plus 0.1 Å, and hollows of different stacking aren't told apart.", "search": "The learned potential PET-MAD began 18 scans and 40 guesses with the bonds half made, and refined the lowest, which it also tried at 24 other places. Another learned potential climbed from 32 copies of the lowest tops. DFT tried 4 of the lowest paths, and a lower one may exist. Moves between sites and conformers are taken to be faster than the step. One calculator jumped between all these structures, which is the likely cause of any warning on its trajectory's energy.", "known_errors": ["Against 15 barriers of small molecules on Ru, Rh, Ir and NiAl, derived from measurements (three are those of functionals that match molecular beams, one of them RPBE), the mean absolute error was 0.41 eV (46% of the mean size) in rev-vdW-DF2, 0.50 (55%) in r²SCAN+rVV10, 0.35 (39%) in optB88-vdW and 0.16 (18%) in RPBE. On average rev-vdW-DF2 put the 7 from the gas 0.56 eV (77%) too low, the 5 splittings on the surface 0.29 eV (31%) too low and the 3 recombinations 0.28 eV (22%) too high. In rev-vdW-DF2, 29 differences between them of over 0.2 eV (0.87 on average) were 58% off, and 86% had the right sign. So rev-vdW-DF2 missed our pass mark (0.2 eV and 25%, with differences under 50% off and 85% right in sign). RPBE met it. Trends between faces are barely tested. No measured case had a halogen, a precursor or a large ligand, or was on Mo or a silicide.", "A random 162 steps were searched again on PET-MAD alone, about three times as hard and from another seed. In rev-vdW-DF2 its top was over 0.1 eV lower (about 14% of a typical barrier) in 24, and that much higher in 11. Only 10 of the lower ones were converged saddles that lead to the products, and those were at most 0.5 eV lower.", "As a test of the program alone, VASP made r²SCAN+rVV10 single points on the same structures for 1099 steps of smaller fragments without spin. Its barriers differed from our DFT code's by a mean 0.004 eV (0.6% of their mean size), and by at most 0.03."], "outcome": "The top is a saddle that was converged on DFT's forces, with a negative curvature along its mode. DFT relaxations from its two sides gave the structures before and after it. Those could stop at 0.05 eV/Å, so either may be a shelf and no true minimum.", "top_above_the_reactants_eV": {"rev-vdW-DF2": 1.32, "r²SCAN+rVV10": 1.38, "optB88-vdW": 1.38, "RPBE": 1.62, "range": "0.30 eV, 21% of their mean size (0.06 eV without RPBE)"}, "top_above_the_free_molecule_eV": {"rev-vdW-DF2": 1.02, "r²SCAN+rVV10": 1.06, "optB88-vdW": 1.05, "RPBE": 1.73, "range": "0.71 eV, 58% of their mean size (0.04 eV without RPBE)", "signs": "agree"}, "reaction_energy_eV": {"rev-vdW-DF2": 0.09, "r²SCAN+rVV10": 0.01, "optB88-vdW": 0.12, "RPBE": 0.46, "range": "0.45 eV, 265% of their mean size (0.11 eV without RPBE)", "signs": "too near zero to tell"}, "rates": {"about": "By transition-state theory, at kT/h over the highest in free energy of the top and the two sides, with no tunnelling, diffusion or count of equivalent paths. Where two fragments meet, a constant is per site, and is to be multiplied by both coverages. The adsorbate's atoms vibrate harmonically on a rigid slab, with imaginary modes and those under 50 cm⁻¹ raised to that, which understates the entropy of what is loosely bound.", "°C": [200, 300, 400], "forward": {"rev-vdW-DF2_zero_point_change_to_the_top_eV": -0.2, "rev-vdW-DF2_prefactor_over_the_top_at_300_°C_per_s": "8.1e+11", "log10_rate_constant_per_s": {"rev-vdW-DF2": [-0.1, 2.0, 3.6], "r²SCAN+rVV10": [-0.7, 1.5, 3.1], "optB88-vdW": [-0.8, 1.5, 3.1], "RPBE": [-3.3, -0.6, 1.3], "range": [3.2, 2.6, 2.3], "range_without_RPBE": [0.7, 0.5, 0.5]}}, "backward": {"rev-vdW-DF2_zero_point_change_to_the_top_eV": -0.05, "rev-vdW-DF2_prefactor_over_the_top_at_300_°C_per_s": "6.9e+13", "log10_rate_constant_per_s": {"rev-vdW-DF2": [1.2, 3.5, 5.1], "r²SCAN+rVV10": [-0.3, 2.3, 4.0], "optB88-vdW": [0.8, 3.2, 4.8], "RPBE": [1.9, 4.0, 5.6], "range": [2.2, 1.7, 1.6], "range_without_RPBE": [1.5, 1.2, 1.1]}}, "from_the_gas": {"about": "Of an ideal gas that is trapped at every collision, and then either leaves or takes this step, on 15 sites a nm².", "collisions_per_site_and_s_at_10_Pa": [15000.0, 13000.0, 12000.0], "log10_chance_per_collision": {"rev-vdW-DF2": [-11.7, -9.9, -8.7], "r²SCAN+rVV10": [-12.2, -10.3, -9.0], "optB88-vdW": [-12.0, -10.2, -8.9], "RPBE": [-19.3, -16.2, -14.0], "range": [7.6, 6.3, 5.3], "range_without_RPBE": [0.5, 0.4, 0.3]}}}, "in_rev-vdW-DF2": {"apart": {"C2H6*": "no bond to the slab", "C2H5*": "C to 1 Al and 1 Sc; C to 1 Sc", "H*": "H to 2 Al and 1 Sc"}, "along_the_path": {"before": {"eV_against_the_top_on_the_structures_mesh": -1.35, "parting_C1–H3_Å": 1.11, "bonded": "no bond to the slab"}, "top": {"eV_against_the_top_on_the_structures_mesh": 0.0, "parting_C1–H3_Å": 1.62, "bonded": "C to 1 Sc (×2); H to 1 Al and 1 Sc; H to 1 Sc"}, "after": {"eV_against_the_top_on_the_structures_mesh": -1.14, "parting_C1–H3_Å": 2.83, "bonded": "C to 1 Al and 1 Sc; H to 2 Al and 1 Sc; C to 1 Sc; H to 1 Sc"}}, "at_the_top": {"bonds_to_the_slab_Å": {"C1–Sc(s)": [2.56], "H3–Al(s)": [1.92], "H3–Sc(s)": [1.97], "C5–Sc(s)": [2.72], "H7–Sc(s)": [2.2]}, "own_bonds_Å": {"C1–H2": 1.1, "C1–H4": 1.1, "C1–C5": 1.51, "C5–H6": 1.1, "C5–H7": 1.14, "C5–H8": 1.1}, "bader_charge_e": -0.85, "bader_charges_e": {"C1": -0.26, "H2": 0.01, "H3": -0.57, "H4": 0.02, "C5": -0.03, "H6": 0.03, "H7": -0.07, "H8": 0.03}, "work_function_eV": {"clean": 4.43, "with_it": 4.04}, "d_band_centre_of_the_bonded_atoms_when_clean_eV": 1.95, "largest_move_of_a_slab_atom_Å": 0.2, "wavenumbers_cm-1": "1062i 34 86 114 161 210 309 502 770 882 952 1009 1065 1121 1337 1357 1388 1436 1482 2515 2961 2972 3017 3035", "structure_Å": "C1 0.00 0.00 2.22; H2 -0.40 1.02 2.27; H3 -0.10 -1.09 1.02; H4 -0.71 -0.68 2.70; C5 1.42 -0.13 2.70; H6 1.51 -0.87 3.51; H7 2.16 -0.55 1.94; H8 1.85 0.83 3.03; Sc(s) 1.26 -0.10 -0.01; Al(s) -0.11 -2.67 -0.05"}}, "notes": ["In RPBE the reactant lies above the free molecule at this structure, so that method's rates here mean little.", "No barrier was sought between the gas and its adsorbed state."], "run_times": ["a search for a fragment's poses with the learned potential PET-MAD (72 atoms): 192 s on 16 vCPUs (AMD EPYC).", "a search for a step's saddles with the learned potential PET-MAD (72 atoms): 1,202 s on 16 vCPUs (AMD EPYC).", "rev-vdW-DF2 search for a saddle and its ends in our DFT code, with the learned potential PET-MAD choosing the steps, 2 runs (72 atoms): 354 to 1,068 s each on 16 vCPUs (AMD EPYC).", "rev-vdW-DF2 relaxation of a slab in our DFT code (64 atoms): 17 s on 16 vCPUs (AMD EPYC).", "rev-vdW-DF2 single point on a slab in our DFT code, with a search for lower electronic states, 3 runs (64 to 72 atoms): 14 to 201 s each on 16 vCPUs (AMD EPYC).", "r²SCAN+rVV10 single point on a slab in our DFT code, with a search for lower electronic states, 2 runs (64 to 72 atoms): 59 to 128 s each on 16 vCPUs (AMD EPYC).", "optB88-vdW single point on a slab in our DFT code, with a search for lower electronic states, 2 runs (64 to 72 atoms): 23 to 40 s each on 16 vCPUs (AMD EPYC).", "RPBE single point on a slab in our DFT code, with a search for lower electronic states, 2 runs (64 to 72 atoms): 12 to 33 s each on 16 vCPUs (AMD EPYC).", "searches for saddles and their ends with a learned potential, and not DFT (72 atoms): 37 s on one shared H100.", "rev-vdW-DF2 force constants of an adsorbate by finite differences in our DFT code, 2 runs (72 atoms): 274 to 556 s each on 16 vCPUs (AMD EPYC)."]}